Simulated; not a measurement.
{"formula": "La2CuZn", "space_group": "P4/mmm", "property": "Bader charges", "method": {"name": "r²SCAN, with Bader's analysis of the density", "program": "our DFT code", "known_error": "In our tests on over 100 crystals, our DFT code's and VASP's mean charges of an element differed by 0.01 e in the median, and by about 0.3 e at most, in perchlorates, where our DFT code's match a calculation with all the electrons."}, "notes": ["A Bader charge is not an oxidation state: in a salt it's usually smaller, and in an alloy it also counts how the atoms share the space.", "Our own script averages the atoms' charges, and gives any maximum of the density on a bond between two like atoms of a non-metal or metalloid to those atoms.", "Electrons between the atoms, as in an electride, count as an atom's unless the density has a maximum there."], "caution": "The crystal's structure or ground state is in some doubt; see the notes after the results.", "values": {"mean_charges_e": {"La": 1.17, "Cu": -1.23, "Zn": -1.11}, "mean_basin_volumes_Å3": {"La": 24.9, "Cu": 24.9, "Zn": 26.8}}, "structure": {"cell": {"a": 3.707, "c": 7.389}, "sites": [["La", "2g", 0, 0, 0.2408], ["Cu", "1c", 0.5, 0.5, 0], ["Zn", "1d", 0.5, 0.5, 0.5]], "relaxed_in": "r²SCAN", "starting_structure": "a calculated one from the Alexandria database"}, "ground_state": {"method": "r²SCAN", "program": "our DFT code", "energy_above_hull_meV_per_atom": 32, "magnetic_order": "none"}, "notes_on_the_results": {"notes": ["The remaining notes are on the crystal's structure and ground state.", "Learned potentials relaxed some other structures of this formula and put them higher, and DFT didn't calculate them, so one may still be lower."]}, "run_times": {"this_property": ["Our DFT code, r²SCAN single point with Bader charges (4 atoms, 2,028 k-points): 22 s on 4 vCPUs (AMD EPYC)."]}}